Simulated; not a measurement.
{"formula": "Rb3As", "space_group": "P6_3/mmc", "property": "electric field gradients and quadrupole couplings", "method": {"name": "r²SCAN+rVV10", "program": "dft", "known_error": "In our tests on 74 crystals, 83 quadrupole couplings of various elements lay typically 10% from the measured ones, and within 25% four times in five, though small ones can be far off."}, "notes": ["The gradients are for atoms at rest. Vzz is the tensor's principal value of largest size. A coupling is the size of eQVzz/h, for the isotope's tabulated quadrupole moment Q (Stone, IAEA, INDC(NDS)-0833, 2021). A site's number counts its element's sites in the structure's order."], "caution": "The crystal's structure or ground state is in some doubt; see the notes after the results.", "structure": {"cell": {"a": 6.023, "c": 10.624}, "sites": [["Rb", "2b", 0, 0, 0.25], ["Rb", "4f", "1/3", "2/3", 0.5818], ["As", "2c", "1/3", "2/3", 0.25]], "relaxed_in": "r²SCAN+rVV10", "starting_structure": "a calculated one from the Materials Project"}, "values": {"sites": {"Rb1": {"Vzz_1e21_V_per_m2": 9.79, "asymmetry": 0.0, "isotope": "87Rb", "quadrupole_coupling_size_MHz": 31.6, "highest_NQR_line_MHz": 15.8}, "Rb2": {"Vzz_1e21_V_per_m2": -3.3, "asymmetry": 0.0, "isotope": "87Rb", "quadrupole_coupling_size_MHz": 10.6, "highest_NQR_line_MHz": 5.32}, "As": {"Vzz_1e21_V_per_m2": 1.96, "asymmetry": 0.0, "Vzz_axis": "along c (towards a neighbouring Rb)", "isotope": "75As", "quadrupole_coupling_size_MHz": 14.7, "highest_NQR_line_MHz": 7.37}}}, "ground_state": {"method": "r²SCAN+rVV10", "program": "dft", "energy_above_hull_meV_per_atom": 0, "magnetic_order": "none"}, "notes_on_the_results": {"notes": ["By Löwdin's projections, As's p orbital along the axis of Vzz holds 1.57 electrons, and the two across it 1.60 each on average. These counts move charge from anions to cations, so they compare only between sites with like neighbours, and to about 0.03 electron. In our tests an imbalance of under 0.2 electron followed the gradient poorly.", "The remaining notes are on the crystal's structure and ground state.", "In r²SCAN+rVV10, a gap as narrow as this crystal's is often half the real one, or less."]}, "run_times": {"this_property": ["r²SCAN+rVV10 single point with electric field gradients (8 atoms, 144 k-points): 10 s on 4 vCPUs (AMD EPYC).", "r²SCAN+rVV10 single point (8 atoms, 144 k-points): 11 s on 4 vCPUs (AMD EPYC).", "Together these used 84 vCPU-seconds."]}}